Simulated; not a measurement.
{"formula": "NbO2", "space_group": "P4_2/mnm", "property": "Raman spectrum", "method": {"name": "harmonic modes at Γ, from force constants by perturbation theory in r²SCAN", "program": "The DFT code, with our own scripts for the modes and their symmetries", "known_error": "In our tests on 8 metals, half of 23 measured Raman lines were met within 2.1%, but three were 13 to 15% off."}, "notes": ["Only a few kinds of bond are examined in naming a mode's motion, so it may also stretch others.", "The lines' areas aren't calculated.", "The k-points can move a metal's low modes far: in our tests a denser mesh raised one by half in one metal, and made a large imaginary one real in another.", "The remaining notes are on the crystal's structure and ground state.", "A real form can lie above another if it is made at high pressure or temperature. DFT can also misrank two forms, as r²SCAN puts rutile above anatase, and hcp Co above bcc."], "caution": "Some of these results are doubtful; see the notes after them.", "structure": {"cell": {"a": 4.94, "c": 2.895}, "sites": [["Nb", "2a", 0, 0, 0], ["O", "4f", 0.2873, 0.2873, 0]], "relaxed_in": "r²SCAN", "starting_structure": "a calculated one from the Materials Project"}, "values": {"lines_allowed_by_symmetry": 4, "strongest_line_cm-1": null, "strongest_line_percent_of_area": null, "strongest_line_efficiency_1e-9_per_cm_per_sr": null, "total_efficiency_1e-9_per_cm_per_sr": null, "lines": [{"frequency_cm-1": 118, "symmetry": "B1g", "kinetic_energy_and_motion": "O 100%"}, {"frequency_cm-1": 426, "symmetry": "Eg", "kinetic_energy_and_motion": "O 100%"}, {"frequency_cm-1": 491, "symmetry": "A1g", "kinetic_energy_and_motion": "O 100%; stretches Nb–O"}, {"frequency_cm-1": 643, "symmetry": "B2g", "kinetic_energy_and_motion": "O 100%; stretches Nb–O"}], "optical_modes_by_where_symmetry_allows_them": {"Raman": "A1g + B1g + B2g + Eg", "infrared": "A2u + 3Eu", "neither Raman nor infrared": "A2g + 2B1u"}}, "ground_state": {"method": "r²SCAN", "program": "dft", "energy_above_hull_meV_per_atom": 51, "magnetic_order": "none"}, "notes_on_the_results": {"notes": ["In r²SCAN the crystal has no gap, so any laser would be in resonance.", "Its harmonic spectrum, by frozen waves, has a mode of 140i cm⁻¹ at R, so the crystal may distort at 0 K, and all of this is for the undistorted structure.", "The remaining notes are on the crystal's structure and ground state.", "The crystal lies 51 meV per atom above another structure of this formula, one from the Materials Project in space group I4_1/a."]}, "run_times": {"this_property": ["r²SCAN DFPT Γ-point phonons with their ground state (6 atoms, 1,176 k-points): 1.9 min on 16 vCPUs (AMD EPYC)."]}}